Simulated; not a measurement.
{"formula": "Ag2MnSnS4", "space_group": "Pmn2_1", "property": "magnetic ground state among collinear orders", "method": {"name": "r²SCAN", "program": "dft", "known_error": "On insulators without a U in our tests, it told rightly whether a magnet has a net moment or is an antiferromagnet in 124 of 135, missed measured ordered moments by 0.4 μB on average, and gave an order to 9 of 22 that really have none. Its competing phases and elements may have used one too. Put on one zero, their energies agreed within 0.13 meV per atom in nine of ten, but about one magnetic run in fifty ended in another state."}, "notes": ["The moments are spins alone, and a site's is that within a sphere whose radius is about 0.4 of its atom's shortest bond.", "The values with spin–orbit coupling rest on a further run, with no atom moved and the spins started along c. All the others leave it out."], "caution": "Some of these results are doubtful; see the notes after them.", "structure": {"cell": {"a": 7.896, "b": 7.143, "c": 6.694}, "sites": [["Ag", "4b", 0.253, 0.1725, 0], ["Mn", "2a", 0, 0.6576, 0.0176], ["Sn", "2a", 0, 0.3362, 0.5139], ["S", "2a", 0, 0.3465, 0.1531], ["S", "2a", 0, 0.6459, 0.6568], ["S", "4b", 0.2495, 0.8321, 0.1222]], "relaxed_in": "r²SCAN", "starting_structure": "a calculated one from the Materials Project"}, "values": {"magnetic_order": "antiferromagnetic", "kind_of_order_is_decided_in_this_method": true, "net_moment_μB_per_formula_unit": 0.0, "site_moments_μB": {"Mn": [4.18, -4.18]}, "with_spin_orbit": {"sizes_of_spin_moments_μB": {"Mn": 4.18}}, "without_it_on_the_same_k_points": {"sizes_of_spin_moments_μB": {"Mn": 4.18}}, "list_of_orders": [{"order": "the ground state's order (spins opposed in half of the Mn–Mn pairs at 5.64 Å, all at 6.69 Å, half at 7.12 Å and none at 7.14 Å)", "energy_meV_per_magnetic_atom": -7.0}, {"order": "spins opposed in half of the Mn–Mn pairs at 5.64 Å, none at 6.69 Å, half at 7.12 Å and all at 7.14 Å", "energy_meV_per_magnetic_atom": -6.3}, {"order": "spins opposed in half of the Mn–Mn pairs at 5.64 Å, none at 6.69 Å, half at 7.12 Å and none at 7.14 Å", "energy_meV_per_magnetic_atom": -5.9}, {"order": "spins opposed in all of the Mn–Mn pairs at 5.64 Å, none at 6.69 Å, none at 7.12 Å and all at 7.14 Å", "energy_meV_per_magnetic_atom": -3.2}, {"order": "parallel spins", "energy_meV_per_magnetic_atom": 0}]}, "ground_state": {"method": "r²SCAN", "program": "dft", "energy_above_hull_meV_per_atom": 5}, "notes_on_the_results": {"notes": ["By their coarse meshes of k-points, the list's energies can be several meV off.", "The crystal lies 5 meV per atom above another structure of this formula, one built by analogy with a form of Ag₂ZnSnS₄, in space group I-4.", "Spins are opposed in half of the Mn–Mn pairs at 5.64 Å and in all at 6.69 Å. The spins form alternating (101) layers, 5.1 Å apart.", "This is the lowest state found from eight collinear starts. The list's distances and energies, per Mn, are from rougher runs with fewer k-points, on the structure relaxed from parallel spins. With the full k-points, and relaxed only where that promised a gain, this state lies 6.9 meV per Mn below parallel spins. Relaxing this order promised next to no gain, so its structure is the one to which the parallel start relaxed. The list leaves out further states, from −3.1 up.", "Without a U, the gap in r²SCAN of a compound with moments on an open d shell can be several times too narrow."]}}